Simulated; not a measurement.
{"material": "amorphous Zr₁O₁.₇₁N₀.₁₉ on 3C-SiC", "family": "amorphous insulators on silicon, germanium and other cubic channels", "design": {"channel": "3C-SiC", "host": "Zr", "guest": null, "share": 0.2, "nitrogen": 0.1}, "what": "one periodic stack of amorphous Zr₁O₁.₇₁N₀.₁₉ and 3C-SiC(001), with two interfaces", "formula": "Zr28C60N8O64Si70", "method": "A stack is periodic, with two abrupt interfaces on 3C-SiC(001), and has no native oxide, interlayer, hydrogen or fixed charge. Both of the channel's faces end in Si. The insulator has just enough extra anions to take the electrons of the faces' cut bonds. The insulator was melted and quenched between the faces by the learned potential PET-MAD, with every mass set to 25 u, under restraints that keep the channel whole, its back bonds free of anions, the anions apart and the film unpolarised. Then r²SCAN relaxed it for up to about eight steps at one k-point, with the channel's inner planes held, and lined up the two sides by the potentials at their atoms. The insulator's edges are medians over 6 cells of the glass alone, which PET-MAD quenched and r²SCAN relaxed. They are from PBE0 with 1/ε∞ of exact exchange, in one snapshot of PET-MAD's zero-point and 300 K vibrations. The channel's edges are HSE06's at r²SCAN's lattice, with the valence edge raised as spin–orbit coupling raises r²SCAN's. The code is our DFT code, but for the channel's lattice and spin–orbit shift and the glass's ε∞, which are VASP's.", "check_against_measurements": {"summary": "This method failed its check, against internal photoemission from one group on 12 channels and photoemission from seven groups on silicon. Between channels, a change in the insulator's conduction edge over the channel's valence edge was 0.68 eV off (root mean square), where 0.5 was allowed and predicting no change gives 0.70. A change of insulator was 0.69 eV off for electrons, against 0.64, and 0.87 for holes, against 0.92. Without silica, both were about twice as far off as predicting no change. Against internal photoemission, the conduction edges of insulators other than silica lay 0.5 eV too low on silicon, on average, and 0.5 eV too high on germanium. Barriers for holes were 0.7 eV too high on average, and Al₂O₃'s and HfO₂'s on silicon 0.9 to 2.3 eV too high. Nine of the alloy channels weren't compared, SiGe among them. The channel's gap, which the barrier for electrons subtracts, is unchecked, as are the density, the permittivity and the bonds.", "properties": {}}, "caveats": ["The potential feels no long-range field, and it sets where the ions near the interface end up, and so the interface's dipole. Melting eight pairs again in r²SCAN moved their mean barriers by up to 0.7 eV, and the standard errors leave that out.", "A stack has a gap if r²SCAN gives it over 0.3 eV at its one k-point. The others are averaged in, and the mean is unsound if they are the majority.", "By our own rule, a cell is partly crystallised if its cations' strongest Bragg peak is over half a perfect crystal's. Glassy ones have 0.15 to 0.4 of it, and some lie between.", "The hybrid's gaps of these glasses can miss those of real films by about 2 eV either way. Silica's is 9.9 eV against a measured 8.9 (Afanas'ev and Stesmans, 2000)."], "this_stack": {"electron_barrier_ev": 2.095, "hole_barrier_ev": 0.418, "r2scan_gap_at_one_k_point_ev": 2.109}, "mean_of_all_stacks": {"electron_barrier_ev": 1.655, "hole_barrier_ev": 0.86, "percent_with_a_gap": 100.0}, "partly_crystallised": false, "strongest_bragg_peak_of_the_cations": 0.292, "mean_atom_of_the_channel_faces": {"bonds_to_insulator_anions": 2.0, "bonds_to_insulator_cations": 0.0, "bonds_along_the_face": 0.0, "share_with_under_four_bonds": 0.0}, "largest_force_left_ev_angstrom": 0.075, "quench_ps": 13.8, "structure_from_learned_potential": {"lattice_angstrom": [[8.708, 4.354, 0.0], [-4.354, 8.708, 0.0], [0.0, 0.0, 30.629]], "sites_fractional": [["Si", 0.9819, 0.9959, 0.4223], ["Si", 0.2672, 0.0973, 0.4301], ["Si", 0.1853, 0.3964, 0.4235], ["Si", 0.4792, 0.4882, 0.4297], ["Si", 0.3971, 0.8031, 0.425], ["Si", 0.6927, 0.896, 0.4252], ["Si", 0.6286, 0.2039, 0.4329], ["Si", 0.9116, 0.3098, 0.4252], ["Si", 0.8244, 0.6199, 0.4269], ["Si", 0.1112, 0.7041, 0.4231], ["C", 0.2422, 0.2456, 0.3907], ["C", 0.3439, 0.9552, 0.3927], ["C", 0.453, 0.6469, 0.3936], ["C", 0.5487, 0.3447, 0.3952], ["C", 0.65, 0.0532, 0.3933], ["C", 0.7535, 0.7546, 0.3893], ["C", 0.8506, 0.4594, 0.3919], ["C", 0.9461, 0.1522, 0.3897], ["C", 0.0476, 0.8504, 0.3891], ["C", 0.1519, 0.5513, 0.389], ["Si", 0.0973, 0.1983, 0.3543], ["Si", 0.1992, 0.902, 0.3548], ["Si", 0.3023, 0.5993, 0.3549], ["Si", 0.3986, 0.2957, 0.3568], ["Si", 0.4976, 0.004, 0.3569], ["Si", 0.6018, 0.698, 0.3558], ["Si", 0.6988, 0.4022, 0.3571], ["Si", 0.7972, 0.1011, 0.355], ["Si", 0.8999, 0.8008, 0.3535], ["Si", 0.9998, 0.5021, 0.3546], ["C", 0.15, 0.05, 0.3198], ["C", 0.45, 0.15, 0.3198], ["C", 0.35, 0.45, 0.3198], ["C", 0.65, 0.55, 0.3198], ["C", 0.55, 0.85, 0.3198], ["C", 0.85, 0.95, 0.3198], ["C", 0.75, 0.25, 0.3198], ["C", 0.05, 0.35, 0.3198], ["C", 0.95, 0.65, 0.3198], ["C", 0.25, 0.75, 0.3198], ["Si", 0.0, 0.0, 0.2843], ["Si", 0.3, 0.1, 0.2843], ["Si", 0.2, 0.4, 0.2843], ["Si", 0.5, 0.5, 0.2843], ["Si", 0.4, 0.8, 0.2843], ["Si", 0.7, 0.9, 0.2843], ["Si", 0.6, 0.2, 0.2843], ["Si", 0.9, 0.3, 0.2843], ["Si", 0.8, 0.6, 0.2843], ["Si", 0.1, 0.7, 0.2843], ["C", 0.25, 0.25, 0.2488], ["C", 0.35, 0.95, 0.2488], ["C", 0.45, 0.65, 0.2488], ["C", 0.55, 0.35, 0.2488], ["C", 0.65, 0.05, 0.2488], ["C", 0.75, 0.75, 0.2488], ["C", 0.85, 0.45, 0.2488], ["C", 0.95, 0.15, 0.2488], ["C", 0.05, 0.85, 0.2488], ["C", 0.15, 0.55, 0.2488], ["Si", 0.1, 0.2, 0.2132], ["Si", 0.2, 0.9, 0.2132], ["Si", 0.3, 0.6, 0.2132], ["Si", 0.4, 0.3, 0.2132], ["Si", 0.5, 1.0, 0.2132], ["Si", 0.6, 0.7, 0.2132], ["Si", 0.7, 0.4, 0.2132], ["Si", 0.8, 0.1, 0.2132], ["Si", 0.9, 0.8, 0.2132], ["Si", 1.0, 0.5, 0.2132], ["C", 0.15, 0.05, 0.1777], ["C", 0.45, 0.15, 0.1777], ["C", 0.35, 0.45, 0.1777], ["C", 0.65, 0.55, 0.1777], ["C", 0.55, 0.85, 0.1777], ["C", 0.85, 0.95, 0.1777], ["C", 0.75, 0.25, 0.1777], ["C", 0.05, 0.35, 0.1777], ["C", 0.95, 0.65, 0.1777], ["C", 0.25, 0.75, 0.1777], ["Si", 0.0, 0.0, 0.1422], ["Si", 0.3, 0.1, 0.1422], ["Si", 0.2, 0.4, 0.1422], ["Si", 0.5, 0.5, 0.1422], ["Si", 0.4, 0.8, 0.1422], ["Si", 0.7, 0.9, 0.1422], ["Si", 0.6, 0.2, 0.1422], ["Si", 0.9, 0.3, 0.1422], ["Si", 0.8, 0.6, 0.1422], ["Si", 0.1, 0.7, 0.1422], ["C", 0.25, 0.25, 0.1066], ["C", 0.35, 0.95, 0.1066], ["C", 0.45, 0.65, 0.1066], ["C", 0.55, 0.35, 0.1066], ["C", 0.65, 0.05, 0.1066], ["C", 0.75, 0.75, 0.1066], ["C", 0.85, 0.45, 0.1066], ["C", 0.95, 0.15, 0.1066], ["C", 0.05, 0.85, 0.1066], ["C", 0.15, 0.55, 0.1066], ["Si", 0.0992, 0.1981, 0.0715], ["Si", 0.1953, 0.8964, 0.0687], ["Si", 0.2995, 0.5976, 0.0705], ["Si", 0.4017, 0.2972, 0.0718], ["Si", 0.5, 0.9994, 0.0713], ["Si", 0.5998, 0.7015, 0.0714], ["Si", 0.6985, 0.4032, 0.0718], ["Si", 0.799, 0.1039, 0.0716], ["Si", 0.9033, 0.8032, 0.0697], ["Si", 0.0014, 0.5014, 0.0719], ["C", 0.1442, 0.0486, 0.0329], ["C", 0.4505, 0.1476, 0.0355], ["C", 0.3541, 0.4448, 0.0364], ["C", 0.6497, 0.5542, 0.0351], ["C", 0.5504, 0.8493, 0.0346], ["C", 0.8504, 0.9577, 0.0343], ["C", 0.7475, 0.2561, 0.0363], ["C", 0.0511, 0.3507, 0.0376], ["C", 0.9546, 0.6505, 0.0337], ["C", 0.2454, 0.7431, 0.0315], ["Si", 0.9851, 0.035, 0.9959], ["Si", 0.3015, 0.092, 0.0008], ["Si", 0.2076, 0.3793, 0.0032], ["Si", 0.4997, 0.4992, 0.0008], ["Si", 0.3999, 0.7961, 0.9997], ["Si", 0.6983, 0.9106, 0.0016], ["Si", 0.5992, 0.2039, 0.0013], ["Si", 0.8961, 0.3193, 0.0034], ["Si", 0.8008, 0.6036, 0.002], ["Si", 0.1071, 0.6615, 0.9932], ["Zr", 0.7089, 0.061, 0.6242], ["O", 0.7185, 0.6466, 0.4654], ["O", 0.665, 0.623, 0.601], ["Zr", 0.9707, 0.5501, 0.6985], ["O", 0.5075, 0.8534, 0.8607], ["O", 0.4449, 0.6203, 0.5471], ["O", 0.0061, 0.6201, 0.7583], ["Zr", 0.7859, 0.3011, 0.5579], ["O", 0.1591, 0.1291, 0.5955], ["Zr", 0.4127, 0.3112, 0.5108], ["O", 0.7584, 0.7594, 0.972], ["O", 0.0557, 0.1132, 0.7637], ["O", 0.4106, 0.1589, 0.5585], ["O", 0.8218, 0.6581, 0.8713], ["O", 0.7202, 0.1466, 0.7351], ["O", 0.6015, 0.9228, 0.7843], ["O", 0.8451, 0.901, 0.5961], ["O", 0.2715, 0.3674, 0.7516], ["O", 0.3355, 0.9025, 0.5308], ["O", 0.927, 0.0887, 0.649], ["Zr", 0.9152, 0.5642, 0.8173], ["O", 0.0586, 0.9101, 0.5324], ["O", 0.5506, 0.3513, 0.976], ["O", 0.1659, 0.5126, 0.9749], ["O", 0.8272, 0.4783, 0.5243], ["Zr", 0.038, 0.2605, 0.6404], ["Zr", 0.5724, 0.5968, 0.7449], ["Zr", 0.3115, 0.7761, 0.6721], ["O", 0.1298, 0.8889, 0.6992], ["Zr", 0.8951, 0.2295, 0.7594], ["O", 0.727, 0.6557, 0.7897], ["Zr", 0.6854, 0.8096, 0.8359], ["O", 0.1152, 0.0359, 0.4517], ["O", 0.2167, 0.331, 0.5312], ["Zr", 0.7027, 0.7212, 0.6579], ["N", 0.3233, 0.1433, 0.4789], ["Zr", 0.8625, 0.955, 0.5328], ["O", 0.3648, 0.3313, 0.6219], ["Zr", 0.4181, 0.9814, 0.8162], ["O", 0.2352, 0.622, 0.7121], ["O", 0.5252, 0.9724, 0.6012], ["Zr", 0.676, 0.325, 0.6925], ["O", 0.5988, 0.3803, 0.7576], ["Zr", 0.2194, 0.6657, 0.7812], ["N", 0.4132, 0.105, 0.7559], ["Zr", 0.217, 0.0614, 0.7274], ["Zr", 0.6462, 0.6082, 0.5261], ["O", 0.1085, 0.4596, 0.6572], ["N", 0.5108, 0.467, 0.6793], ["O", 0.4526, 0.6475, 0.9754], ["O", 0.7756, 0.2633, 0.4518], ["Zr", 0.2941, 0.413, 0.6865], ["Zr", 0.3533, 0.1195, 0.6257], ["O", 0.5629, 0.1534, 0.6676], ["Zr", 0.0458, 0.4452, 0.5241], ["O", 0.3417, 0.6285, 0.6239], ["O", 0.8911, 0.3687, 0.8076], ["Zr", 0.5176, 0.9937, 0.5314], ["Zr", 0.2676, 0.7359, 0.5644], ["O", 0.265, 0.8682, 0.787], ["O", 0.1239, 0.6203, 0.5379], ["O", 0.9744, 0.659, 0.4509], ["O", 0.3254, 0.439, 0.4507], ["O", 0.6499, 0.0554, 0.9759], ["O", 0.5735, 0.1616, 0.4814], ["O", 0.7426, 0.2818, 0.6233], ["O", 0.7528, 0.5666, 0.7007], ["N", 0.0478, 0.3625, 0.4558], ["O", 0.7234, 0.9236, 0.6746], ["N", 0.9031, 0.3419, 0.7031], ["O", 0.5466, 0.4705, 0.478], ["O", 0.6736, 0.8365, 0.5269], ["O", 0.8404, 0.9462, 0.453], ["N", 0.5292, 0.7591, 0.7013], ["O", 0.9511, 0.1546, 0.5264], ["O", 0.0565, 0.712, 0.9459], ["Zr", 0.427, 0.2924, 0.785], ["O", 0.7102, 0.1014, 0.5554], ["Zr", 0.491, 0.4923, 0.6094], ["O", 0.9425, 0.1871, 0.9754], ["O", 0.8202, 0.9221, 0.8687], ["O", 0.5408, 0.8605, 0.4508], ["Zr", 0.8984, 0.8029, 0.9157], ["Zr", 0.017, 0.8966, 0.6411], ["O", 0.9804, 0.9547, 0.9509], ["O", 0.412, 0.5916, 0.7868], ["N", 0.2124, 0.2032, 0.6777], ["Zr", 0.5652, 0.988, 0.7184], ["O", 0.5847, 0.3889, 0.5548], ["O", 0.41, 0.1749, 0.8385], ["O", 0.2545, 0.2383, 0.9759], ["N", 0.2027, 0.8518, 0.6167], ["O", 0.9767, 0.3593, 0.5826], ["Zr", 0.1661, 0.0933, 0.5284], ["O", 0.9238, 0.7148, 0.6586], ["O", 0.8476, 0.461, 0.9759], ["O", 0.3775, 0.9764, 0.6809], ["O", 0.2532, 0.7506, 0.45], ["O", 0.3515, 0.9454, 0.9754], ["O", 0.1092, 0.6124, 0.8334]]}, "structure_after_r2scan": {"lattice_angstrom": [[8.708, 4.354, 0.0], [-4.354, 8.708, 0.0], [0.0, 0.0, 30.629]], "sites_fractional": [["Si", 0.9832, 0.9953, 0.4216], ["Si", 0.2689, 0.0965, 0.4286], ["Si", 0.1869, 0.3952, 0.4243], ["Si", 0.4829, 0.4827, 0.4314], ["Si", 0.3995, 0.8013, 0.4257], ["Si", 0.6959, 0.8955, 0.4244], ["Si", 0.63, 0.1984, 0.4333], ["Si", 0.9131, 0.3085, 0.4258], ["Si", 0.8252, 0.6155, 0.4264], ["Si", 0.1108, 0.7039, 0.4231], ["C", 0.2429, 0.246, 0.3902], ["C", 0.3463, 0.9532, 0.3925], ["C", 0.4549, 0.6441, 0.3946], ["C", 0.5501, 0.3421, 0.3954], ["C", 0.6517, 0.0514, 0.3927], ["C", 0.7546, 0.7524, 0.3895], ["C", 0.8532, 0.4569, 0.3916], ["C", 0.9467, 0.152, 0.3895], ["C", 0.0481, 0.8496, 0.3887], ["C", 0.1524, 0.5505, 0.3894], ["Si", 0.0976, 0.1984, 0.3543], ["Si", 0.2, 0.9015, 0.3549], ["Si", 0.3032, 0.5985, 0.3557], ["Si", 0.3992, 0.2961, 0.357], ["Si", 0.4986, 0.0032, 0.3568], ["Si", 0.602, 0.6971, 0.3564], ["Si", 0.6998, 0.4009, 0.3575], ["Si", 0.7979, 0.1014, 0.355], ["Si", 0.9003, 0.8002, 0.3536], ["Si", 0.001, 0.5018, 0.3548], ["C", 0.15, 0.05, 0.3198], ["C", 0.45, 0.15, 0.3198], ["C", 0.35, 0.45, 0.3198], ["C", 0.65, 0.55, 0.3198], ["C", 0.55, 0.85, 0.3198], ["C", 0.85, 0.95, 0.3198], ["C", 0.75, 0.25, 0.3198], ["C", 0.05, 0.35, 0.3198], ["C", 0.95, 0.65, 0.3198], ["C", 0.25, 0.75, 0.3198], ["Si", 0.0, 0.0, 0.2843], ["Si", 0.3, 0.1, 0.2843], ["Si", 0.2, 0.4, 0.2843], ["Si", 0.5, 0.5, 0.2843], ["Si", 0.4, 0.8, 0.2843], ["Si", 0.7, 0.9, 0.2843], ["Si", 0.6, 0.2, 0.2843], ["Si", 0.9, 0.3, 0.2843], ["Si", 0.8, 0.6, 0.2843], ["Si", 0.1, 0.7, 0.2843], ["C", 0.25, 0.25, 0.2488], ["C", 0.35, 0.95, 0.2488], ["C", 0.45, 0.65, 0.2488], ["C", 0.55, 0.35, 0.2488], ["C", 0.65, 0.05, 0.2488], ["C", 0.75, 0.75, 0.2488], ["C", 0.85, 0.45, 0.2488], ["C", 0.95, 0.15, 0.2488], ["C", 0.05, 0.85, 0.2488], ["C", 0.15, 0.55, 0.2488], ["Si", 0.1, 0.2, 0.2132], ["Si", 0.2, 0.9, 0.2132], ["Si", 0.3, 0.6, 0.2132], ["Si", 0.4, 0.3, 0.2132], ["Si", 0.5, 1.0, 0.2132], ["Si", 0.6, 0.7, 0.2132], ["Si", 0.7, 0.4, 0.2132], ["Si", 0.8, 0.1, 0.2132], ["Si", 0.9, 0.8, 0.2132], ["Si", 1.0, 0.5, 0.2132], ["C", 0.15, 0.05, 0.1777], ["C", 0.45, 0.15, 0.1777], ["C", 0.35, 0.45, 0.1777], ["C", 0.65, 0.55, 0.1777], ["C", 0.55, 0.85, 0.1777], ["C", 0.85, 0.95, 0.1777], ["C", 0.75, 0.25, 0.1777], ["C", 0.05, 0.35, 0.1777], ["C", 0.95, 0.65, 0.1777], ["C", 0.25, 0.75, 0.1777], ["Si", 0.0, 0.0, 0.1422], ["Si", 0.3, 0.1, 0.1422], ["Si", 0.2, 0.4, 0.1422], ["Si", 0.5, 0.5, 0.1422], ["Si", 0.4, 0.8, 0.1422], ["Si", 0.7, 0.9, 0.1422], ["Si", 0.6, 0.2, 0.1422], ["Si", 0.9, 0.3, 0.1422], ["Si", 0.8, 0.6, 0.1422], ["Si", 0.1, 0.7, 0.1422], ["C", 0.25, 0.25, 0.1066], ["C", 0.35, 0.95, 0.1066], ["C", 0.45, 0.65, 0.1066], ["C", 0.55, 0.35, 0.1066], ["C", 0.65, 0.05, 0.1066], ["C", 0.75, 0.75, 0.1066], ["C", 0.85, 0.45, 0.1066], ["C", 0.95, 0.15, 0.1066], ["C", 0.05, 0.85, 0.1066], ["C", 0.15, 0.55, 0.1066], ["Si", 0.0989, 0.1975, 0.0713], ["Si", 0.196, 0.8962, 0.0689], ["Si", 0.3002, 0.5972, 0.0706], ["Si", 0.4019, 0.2969, 0.0717], ["Si", 0.5006, 0.9989, 0.071], ["Si", 0.6, 0.7011, 0.0712], ["Si", 0.6987, 0.4025, 0.0717], ["Si", 0.7988, 0.1033, 0.0715], ["Si", 0.9034, 0.803, 0.0697], ["Si", 0.0018, 0.5016, 0.0716], ["C", 0.1437, 0.0473, 0.033], ["C", 0.4503, 0.1472, 0.0356], ["C", 0.3538, 0.4444, 0.0366], ["C", 0.6499, 0.5533, 0.0355], ["C", 0.5516, 0.8487, 0.0345], ["C", 0.8496, 0.9567, 0.035], ["C", 0.7476, 0.2553, 0.0365], ["C", 0.0509, 0.3501, 0.038], ["C", 0.9559, 0.6515, 0.0335], ["C", 0.2481, 0.743, 0.0327], ["Si", 0.9827, 0.0329, 0.9965], ["Si", 0.301, 0.0916, 0.0012], ["Si", 0.2067, 0.3793, 0.0035], ["Si", 0.4999, 0.4983, 0.0012], ["Si", 0.4007, 0.7955, 0.0001], ["Si", 0.7001, 0.909, 0.0013], ["Si", 0.5995, 0.203, 0.0015], ["Si", 0.8966, 0.3181, 0.0037], ["Si", 0.801, 0.6029, 0.0024], ["Si", 0.1134, 0.6645, 0.9943], ["Zr", 0.7287, 0.0214, 0.6239], ["O", 0.7161, 0.6227, 0.4643], ["O", 0.6827, 0.5847, 0.6033], ["Zr", 0.9978, 0.5164, 0.702], ["O", 0.5484, 0.8143, 0.8628], ["O", 0.4585, 0.5708, 0.5517], ["O", 0.0255, 0.5819, 0.7637], ["Zr", 0.801, 0.2705, 0.5574], ["O", 0.1555, 0.1024, 0.5934], ["Zr", 0.4209, 0.2938, 0.5123], ["O", 0.7608, 0.755, 0.9724], ["O", 0.0827, 0.0676, 0.7652], ["O", 0.3987, 0.1167, 0.5551], ["O", 0.8549, 0.6297, 0.8741], ["O", 0.751, 0.1, 0.7381], ["O", 0.6313, 0.8802, 0.7849], ["O", 0.8814, 0.8809, 0.5947], ["O", 0.2902, 0.2869, 0.7466], ["O", 0.3811, 0.8396, 0.5287], ["O", 0.9461, 0.0464, 0.657], ["Zr", 0.9382, 0.5145, 0.8218], ["O", 0.0801, 0.9017, 0.5265], ["O", 0.5507, 0.3507, 0.9767], ["O", 0.1628, 0.5124, 0.9759], ["O", 0.8348, 0.4598, 0.5265], ["Zr", 0.0402, 0.2273, 0.6404], ["Zr", 0.5927, 0.5454, 0.7476], ["Zr", 0.3323, 0.7405, 0.6771], ["O", 0.158, 0.8517, 0.7024], ["Zr", 0.9227, 0.1855, 0.7613], ["O", 0.741, 0.6006, 0.7946], ["Zr", 0.7199, 0.7726, 0.8347], ["O", 0.1169, 0.0368, 0.4499], ["O", 0.2259, 0.3226, 0.5333], ["Zr", 0.7189, 0.6716, 0.6619], ["N", 0.3231, 0.1412, 0.4773], ["Zr", 0.8819, 0.929, 0.5317], ["O", 0.3871, 0.289, 0.6222], ["Zr", 0.4486, 0.9383, 0.8183], ["O", 0.249, 0.5741, 0.7151], ["O", 0.5393, 0.948, 0.6003], ["Zr", 0.7017, 0.2801, 0.6949], ["O", 0.6236, 0.3287, 0.7585], ["Zr", 0.2421, 0.6105, 0.7854], ["N", 0.4403, 0.0572, 0.7588], ["Zr", 0.2457, 0.0406, 0.727], ["Zr", 0.6603, 0.5846, 0.527], ["O", 0.1256, 0.4181, 0.6583], ["N", 0.5374, 0.4272, 0.6807], ["O", 0.4524, 0.6465, 0.9763], ["O", 0.7764, 0.2606, 0.4519], ["Zr", 0.3137, 0.3659, 0.6844], ["Zr", 0.3499, 0.0685, 0.6221], ["O", 0.5987, 0.1135, 0.6705], ["Zr", 0.0547, 0.4362, 0.5269], ["O", 0.3579, 0.5921, 0.6286], ["O", 0.9135, 0.3201, 0.8113], ["Zr", 0.5352, 0.9656, 0.5316], ["Zr", 0.2937, 0.7035, 0.5685], ["O", 0.3038, 0.8025, 0.7957], ["O", 0.1325, 0.6093, 0.5436], ["O", 0.9735, 0.6605, 0.4509], ["O", 0.3271, 0.4365, 0.4516], ["O", 0.6501, 0.0547, 0.9765], ["O", 0.5765, 0.1466, 0.4811], ["O", 0.7809, 0.2359, 0.6236], ["O", 0.7783, 0.5296, 0.7066], ["N", 0.05, 0.359, 0.4568], ["O", 0.736, 0.8751, 0.6718], ["N", 0.926, 0.3057, 0.7056], ["O", 0.5483, 0.4529, 0.4799], ["O", 0.6954, 0.8037, 0.5283], ["O", 0.8431, 0.944, 0.4523], ["N", 0.5459, 0.7153, 0.7065], ["O", 0.9554, 0.14, 0.5248], ["O", 0.0869, 0.7265, 0.9465], ["Zr", 0.4479, 0.2539, 0.7872], ["O", 0.7251, 0.0682, 0.5549], ["Zr", 0.5086, 0.4534, 0.6105], ["O", 0.9438, 0.186, 0.9761], ["O", 0.857, 0.8941, 0.865], ["O", 0.547, 0.8571, 0.4509], ["Zr", 0.9165, 0.7893, 0.916], ["Zr", 0.0391, 0.8649, 0.6448], ["O", 0.967, 0.9515, 0.952], ["O", 0.4246, 0.5019, 0.7871], ["N", 0.2247, 0.1602, 0.673], ["Zr", 0.5904, 0.9488, 0.7198], ["O", 0.598, 0.3444, 0.5567], ["O", 0.4374, 0.1341, 0.8399], ["O", 0.254, 0.2381, 0.9768], ["N", 0.2353, 0.8367, 0.619], ["O", 0.9881, 0.339, 0.5827], ["Zr", 0.1678, 0.0905, 0.5255], ["O", 0.9451, 0.6789, 0.6612], ["O", 0.8484, 0.46, 0.9767], ["O", 0.4032, 0.9416, 0.6821], ["O", 0.2531, 0.7508, 0.4492], ["O", 0.3511, 0.9449, 0.9764], ["O", 0.1367, 0.5456, 0.8365]]}, "definitions": "The barrier for holes is the channel's valence edge less the insulator's, and that for electrons is the insulator's conduction edge less the channel's. By our own rule, the glass's valence edge passes over one filled level for every 20 anions, which in oxides usually puts it 0.2 to 0.7 eV under the highest, and with nitrogen can put it further. Its conduction edge passes over up to as many empty levels that are spread over fewer than ten atoms.", "run_times": ["r²SCAN and HSE06 on the channel's crystal in our DFT code (8 atoms): 9 s on 16 vCPUs (AMD EPYC).", "melt, quench and vibrations of the glass with PET-MAD, 6 runs (99 atoms): 1,173 to 2,043 s each on 4 vCPUs (AMD EPYC, Intel Xeon).", "r²SCAN relaxation of the glass in our DFT code, 6 runs (99 atoms): 108 to 392 s each on 16 vCPUs (AMD EPYC).", "levels of the glass in our DFT code, once with HSE06 and twice with dielectric-dependent PBE0, 6 runs (99 atoms): 217 to 528 s each on 16 vCPUs (AMD EPYC, Intel Xeon).", "melt and quench of the insulator on the channel with PET-MAD, 10 runs (230 atoms): 842 to 1,362 s each on 16 vCPUs (AMD EPYC).", "r²SCAN relaxation of the stack in our DFT code, 10 runs (230 atoms): 89 to 198 s each on 16 vCPUs (AMD EPYC, Intel Xeon)."]}